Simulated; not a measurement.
{"material": "Y(0001) on ScPO₄(100) (zircon structure)", "family": "metal films on ceramics with which they would react", "design": {"metal": "Y(0001)", "substrate": "ScPO4(100)"}, "interface": "Y(0001) on ScPO₄(100) (zircon structure)", "metal_structure": "hcp", "model": "A clean film on a clean face, at 0 K. It is strained to a common cell with at least six of its atoms to a layer, and never to a smaller one or a multiple of that, even where the two lattices match, so it usually meets the face at many different sites. The work of adhesion is the work to part them, or twice the metal's surface energy if that is less. The contact angle follows from it by the Young–Dupré equation.", "method": "r²SCAN+rVV10 with PAW at 450 eV, in the DFT code. The learned potential PET-MAD searched for the face's reconstruction and the film's placing, and DFT relaxed the lowest that it found, with the ceramic's lower half held and the film's outer layers rigid. There is no dipole correction. Each material's crystal and surface energy, and an insulator's band edges, were calculated once beforehand, and aren't among this design's timed runs.", "check_against_measurements": {"summary": "This method failed its check. On 45 pairs that would react, changes in the work of adhesion were 1.3 J/m² from those of liquid drops, mostly read at second hand, where 0.45 was allowed and predicting none gives 0.94. Under half of the large changes had the right sign. The drops' works were divided by 0.78, for temperature. A real drop lies on the products of its reaction, while this film lies on the unreacted crystal. The angle was not scored, and the height and any barrier are unchecked.", "properties": {}}, "known_limit": "The work to part is the strained film's, while the metal's surface energy is the unstrained one. The contact angle, the cap on the work of adhesion and any interface energy therefore mix the two, and may be biased where the strain changes the film's area by over 5%, as it does in this cell. The size of that bias wasn't calculated.", "work_of_adhesion_J_per_m2": 1.5, "work_to_part_J_per_m2": 1.5, "work_to_part_before_sides_relax_J_per_m2": 1.92, "work_to_part_by_PET_MAD_J_per_m2": 1.24, "given_back_as_sides_relax_J_per_m2": {"film": 0.06, "ceramic": 0.36}, "contact_angle_degrees": 76, "metal_surface_energy_J_per_m2": 1.21, "ceramic_surface_energy_mean_of_both_faces_J_per_m2": 0.94, "first_layer_above_highest_ceramic_atom_angstrom": 1.67, "first_layer_to_nearest_ceramic_atom": {"Y–O": {"least_angstrom": 2.38, "mean_angstrom": 2.72, "film_atoms": 6, "film_atoms_near_the_least": 4, "near_means_within_angstrom": 0.35}, "Y–Sc": {"least_angstrom": 3.33, "mean_angstrom": 3.49, "film_atoms": 6, "film_atoms_near_the_least": 6, "near_means_within_angstrom": 0.35}, "Y–P": {"least_angstrom": 3.21, "mean_angstrom": 3.54, "film_atoms": 6, "film_atoms_near_the_least": 4, "near_means_within_angstrom": 0.35}}, "in_the_top_angstrom_of_a_cell_of_the_bare_face": "2 O", "area_angstrom2": 76.0, "film_principal_strains": [0.0527, 0.0338], "angle_as_laid_between_film_shortest_in_plane_bond_and_face_shortest_repeat_degrees": 0.0, "k_mesh": [4, 2, 1], "electron_barrier_with_HSE06_edges_eV": 1.1, "ceramic_HSE06_gap_on_its_mesh_eV": 6.75, "barrier_range_over_the_middle_atoms_eV": 0.23, "barrier_definition": "The bulk's HSE06 conduction edge, lined up on the electrostatic potential at the slab's middle atoms, less the slab's r²SCAN+rVV10 Fermi level. The range is the span of those atoms' line-ups. That span is between single sites of a thin, relaxed slab, and isn't the mean's error. In 173 test designs the innermost atoms alone moved the mean by at most about 0.25 eV.", "bulk_HSE06_and_r2SCAN_edges_seconds_on_16_CPUs": 99, "crystals": ["ScPO₄ is indexed in I41/amd, with a = 6.565 Å, c = 5.790 Å, as DFT relaxed it. It started from the Crystallography Open Database's entry 9001949, which PET-MAD relaxed first."], "structure_relaxed_by_PET_MAD": {"cell_angstrom": [[0.0, 6.565, 0.0], [-11.579, 0.0, 0.0], [0.0, 0.0, 30.166]], "elements": ["O", "O", "O", "O", "Sc", "Sc", "Sc", "Sc", "P", "P", "O", "O", "P", "P", "O", "O", "O", "O", "O", "O", "O", "O", "O", "O", "O", "O", "O", "O", "Sc", "Sc", "Sc", "Sc", "P", "P", "P", "P", "O", "O", "O", "O", "O", "O", "O", "O", "O", "O", "O", "O", "O", "O", "O", "O", "Sc", "Sc", "Sc", "Sc", "P", "P", "P", "P", "O", "O", "O", "O", "O", "O", "O", "O", "O", "O", "O", "O", "Y", "Y", "Y", "Y", "Y", "Y", "Y", "Y", "Y", "Y", "Y", "Y", "Y", "Y", "Y", "Y", "Y", "Y", "Y", "Y", "Y", "Y", "Y", "Y"], "positions_angstrom": [[-1.841, 0.001, 5.501], [-7.631, 0.001, 5.501], [-2.501, 3.282, 5.5], [-8.291, 3.282, 5.5], [-4.249, 3.284, 6.745], [-10.039, 3.284, 6.745], [-5.882, 0.0, 6.744], [-0.093, 0.0, 6.744], [-2.889, 0.0, 6.591], [-8.678, 0.0, 6.591], [-3.914, 5.397, 6.571], [-9.703, 5.397, 6.571], [-1.454, 3.283, 6.59], [-7.244, 3.283, 6.59], [-3.911, 1.169, 6.576], [-9.701, 1.169, 6.576], [-0.43, 2.115, 6.573], [-6.219, 2.115, 6.573], [-0.43, 4.452, 6.573], [-6.22, 4.452, 6.573], [-1.984, 6.563, 7.872], [-7.774, 6.563, 7.872], [-2.358, 3.284, 7.872], [-8.148, 3.284, 7.872], [-5.323, 6.564, 8.785], [-11.112, 6.564, 8.785], [-4.81, 3.283, 8.785], [-10.6, 3.283, 8.785], [-1.448, 0.0, 9.972], [-7.237, 0.0, 9.972], [-2.895, 3.282, 9.972], [-8.685, 3.282, 9.972], [-5.79, 3.282, 9.972], [-0.0, 3.282, 9.972], [-4.342, 0.0, 9.972], [-10.132, 0.0, 9.972], [-0.975, 4.47, 9.972], [-6.765, 4.47, 9.972], [-3.367, 5.378, 9.972], [-9.157, 5.378, 9.972], [-0.975, 2.095, 9.972], [-6.765, 2.095, 9.972], [-3.367, 1.187, 9.972], [-9.157, 1.187, 9.972], [-4.841, 3.285, 11.188], [-10.632, 3.28, 11.189], [-5.286, 0.016, 11.194], [-11.078, -0.015, 11.194], [-2.394, 3.198, 12.154], [-8.188, 3.359, 12.156], [-1.947, 6.626, 12.174], [-7.741, 6.521, 12.156], [-4.333, 3.321, 13.247], [-10.122, 3.254, 13.246], [-5.792, 6.606, 13.263], [-0.001, 6.529, 13.271], [-2.903, 6.571, 13.352], [-8.698, 6.569, 13.333], [-1.432, 3.246, 13.333], [-7.216, 3.33, 13.328], [-3.862, 1.214, 13.516], [-9.673, 1.18, 13.316], [-0.445, 2.069, 13.458], [-6.28, 2.115, 13.342], [-3.877, 5.396, 13.322], [-9.656, 5.36, 13.493], [-0.494, 4.46, 13.334], [-6.232, 4.509, 13.424], [-1.984, 6.562, 14.607], [-7.783, 6.582, 14.586], [-2.362, 3.294, 14.578], [-8.133, 3.303, 14.584], [-9.317, 4.951, 16.085], [-7.373, 8.237, 16.223], [-13.173, 4.902, 16.238], [-11.282, 8.235, 16.4], [-17.063, 4.917, 16.412], [-15.101, 8.187, 16.107], [-11.218, 6.004, 18.97], [-9.264, 9.312, 18.962], [-15.053, 6.018, 18.978], [-13.167, 9.267, 19.016], [-7.381, 5.979, 19.002], [-16.987, 9.28, 18.984], [-9.288, 4.93, 21.824], [-7.358, 8.213, 21.824], [-13.148, 4.93, 21.824], [-11.218, 8.213, 21.824], [-17.008, 4.93, 21.824], [-15.078, 8.213, 21.824], [-11.218, 6.025, 24.666], [-9.288, 9.307, 24.666], [-15.078, 6.025, 24.666], [-13.148, 9.307, 24.666], [-7.358, 6.025, 24.666], [-17.008, 9.307, 24.666]]}, "structure_relaxed_by_DFT": {"cell_angstrom": [[0.0, 6.565, 0.0], [-11.579, 0.0, 0.0], [0.0, 0.0, 30.166]], "elements": ["O", "O", "O", "O", "Sc", "Sc", "Sc", "Sc", "P", "P", "O", "O", "P", "P", "O", "O", "O", "O", "O", "O", "O", "O", "O", "O", "O", "O", "O", "O", "Sc", "Sc", "Sc", "Sc", "P", "P", "P", "P", "O", "O", "O", "O", "O", "O", "O", "O", "O", "O", "O", "O", "O", "O", "O", "O", "Sc", "Sc", "Sc", "Sc", "P", "P", "P", "P", "O", "O", "O", "O", "O", "O", "O", "O", "O", "O", "O", "O", "Y", "Y", "Y", "Y", "Y", "Y", "Y", "Y", "Y", "Y", "Y", "Y", "Y", "Y", "Y", "Y", "Y", "Y", "Y", "Y", "Y", "Y", "Y", "Y"], "positions_angstrom": [[-1.841, 0.001, 5.501], [-7.631, 0.001, 5.501], [-2.501, 3.282, 5.5], [-8.291, 3.282, 5.5], [-4.249, 3.284, 6.745], [-10.039, 3.284, 6.745], [-5.882, 0.0, 6.744], [-0.093, 0.0, 6.744], [-2.889, 0.0, 6.591], [-8.678, 0.0, 6.591], [-3.914, 5.397, 6.571], [-9.703, 5.397, 6.571], [-1.454, 3.283, 6.59], [-7.244, 3.283, 6.59], [-3.911, 1.169, 6.576], [-9.701, 1.169, 6.576], [-0.43, 2.115, 6.573], [-6.219, 2.115, 6.573], [-0.43, 4.452, 6.573], [-6.22, 4.452, 6.573], [-1.984, 6.563, 7.872], [-7.774, 6.563, 7.872], [-2.358, 3.284, 7.872], [-8.148, 3.284, 7.872], [-5.323, 6.564, 8.785], [-11.112, 6.564, 8.785], [-4.81, 3.283, 8.785], [-10.6, 3.283, 8.785], [-1.448, 0.0, 9.972], [-7.237, 0.0, 9.972], [-2.895, 3.282, 9.972], [-8.685, 3.282, 9.972], [-5.79, 3.282, 9.972], [-0.0, 3.282, 9.972], [-4.342, 0.0, 9.972], [-10.132, 0.0, 9.972], [-0.975, 4.47, 9.972], [-6.765, 4.47, 9.972], [-3.367, 5.378, 9.972], [-9.157, 5.378, 9.972], [-0.975, 2.095, 9.972], [-6.765, 2.095, 9.972], [-3.367, 1.187, 9.972], [-9.157, 1.187, 9.972], [-4.825, 3.281, 11.158], [-10.616, 3.283, 11.159], [-5.307, 0.015, 11.161], [-11.095, -0.014, 11.162], [-2.423, 3.221, 12.089], [-8.211, 3.342, 12.096], [-1.958, 6.585, 12.086], [-7.76, 6.549, 12.095], [-4.34, 3.301, 13.261], [-10.13, 3.269, 13.272], [-5.827, 6.586, 13.288], [-0.039, 6.55, 13.282], [-2.914, 6.547, 13.274], [-8.714, 6.588, 13.284], [-1.454, 3.258, 13.272], [-7.233, 3.314, 13.271], [-3.845, 1.206, 13.405], [-9.695, 1.195, 13.274], [-0.482, 2.074, 13.343], [-6.304, 2.095, 13.26], [-3.889, 5.372, 13.26], [-9.646, 5.364, 13.421], [-0.528, 4.478, 13.258], [-6.259, 4.497, 13.325], [-1.991, 6.536, 14.516], [-7.797, 6.609, 14.526], [-2.378, 3.309, 14.516], [-8.136, 3.271, 14.526], [-9.173, 4.894, 16.013], [-7.047, 8.196, 16.139], [-12.872, 4.886, 16.129], [-10.991, 8.275, 16.422], [-16.785, 4.956, 16.436], [-14.965, 8.143, 16.016], [-11.044, 5.968, 19.008], [-9.083, 9.308, 18.994], [-14.883, 6.018, 18.972], [-13.024, 9.283, 18.98], [-7.245, 5.995, 19.0], [-16.848, 9.244, 19.035], [-9.159, 4.933, 21.775], [-7.229, 8.216, 21.775], [-13.019, 4.933, 21.775], [-11.089, 8.216, 21.775], [-16.879, 4.933, 21.775], [-14.949, 8.216, 21.775], [-11.089, 6.028, 24.617], [-9.159, 9.31, 24.617], [-14.949, 6.028, 24.617], [-13.019, 9.31, 24.617], [-7.229, 6.028, 24.617], [-16.879, 9.31, 24.617]]}, "notes_on_the_results": {"warnings": ["By PET-MAD's energies of known phases, these two would react, by 1.22 eV an atom. This is their contact before any new phase has grown."]}, "run_times": ["search of a film's placings with PET-MAD (96 atoms): 96 s on 16 vCPUs (AMD EPYC).", "r²SCAN+rVV10 relaxation of a slab, 5 runs (24 to 96 atoms): 24 to 264 s each on 16 vCPUs (Intel Xeon).", "r²SCAN+rVV10 levels of a slab (96 atoms): 43 s on 16 vCPUs (Intel Xeon)."]}